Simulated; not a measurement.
{"formula": "Na3NdSc2Te6", "space_group": "C2/m", "property": "point defect", "of": {"defect": "Co on Sc's site"}, "method": {"name": "r²SCAN+rVV10 supercell at one k-point, searched from several starting structures in PBEsol, corrected for its size, and set against HSE06's band edges", "program": "VASP 6.6.1, with our DFT code for the band edges and the permittivity, and pydefect 0.10.1 for the correction", "known_error": "Twenty-nine levels of Ti to Cu, nearly all in tetrahedral semiconductors, were 0.2 eV from measured ones on average, but both in gaps of over 3.5 eV were 0.8 too high; formation energies were 0.5 eV off for Schottky and Frenkel pairs, nearly all in halides, and a like calculation of neutral oxygen vacancies was 0.8 eV off."}, "notes": ["Charges from +4 to −2 were calculated, in a supercell of 48 atoms whose images lie 11.7 Å apart. There, at one mean-value k-point, away from Γ, VASP relaxed 38 defect structures with PBEsol, and then, with r²SCAN+rVV10, the best at each charge that the defect held. A relaxation stops, often at its first step in the second functional, once it is predicted to gain under 4 meV more in the first or 8 meV in the second, and that gain is counted. One that runs out of steps may have up to 50 meV left. The size correction (after Kumagai and Oba) uses a static permittivity of 10.4 to 19.8 by axis.", "An electron that might trap itself beside it wasn't sought. Only the nearest neighbours are listed, so longer bonds may be left out.", "The remaining notes are on the crystal's structure and ground state.", "Nd is calculated as trivalent, with its 4f electrons held in the core, so their moment and levels are left out. Its PAW file is pslibrary's, regenerated with an added f projector that was set by agreement with VASP.", "Without spin–orbit coupling, a narrow gap in r²SCAN+rVV10 of a compound of Sb, Te, Hg or Tl can be too wide as well as too narrow.", "With spin–orbit coupling a gap in r²SCAN+rVV10 is usually too narrow, so it needn't be nearer the real one than the gap without.", "The ground state's values with spin–orbit coupling are our DFT code's without it, plus the changes that VASP finds in r²SCAN, since our DFT code can't add it with our PAW files that hold 4f electrons in the core."], "caution": "Some of these results are doubtful; see the notes after them.", "values": {"stable_charges": null, "transition_levels": null, "formation_energy_with_fermi_level_at_valence_band_top_eV": null, "formation_energy_with_fermi_level_in_mid_gap_eV": null}, "structure": {"cell": {"a": 7.481, "b": 12.965, "c": 7.824, "beta": 108.7}, "sites": [["Na", "2a", 0, 0, 0], ["Na", "4g", 0, 0.3402, 0], ["Nd", "2d", 0, 0.5, 0.5], ["Sc", "4h", 0, 0.1679, 0.5], ["Te", "4i", 0.2237, 0, 0.7283], ["Te", "8j", 0.2468, 0.1761, 0.2702]], "relaxed_in": "r²SCAN+rVV10", "starting_structure": "a calculated one from the Alexandria database"}, "ground_state": {"method": "r²SCAN+rVV10", "program": "our DFT code", "energy_above_hull_meV_per_atom": 12, "magnetic_order_without_4f_moments": "none"}, "notes_on_the_results": {"notes": ["The band edges are HSE06's, by our DFT code, 1.5 eV apart. Aligned by the mean electrostatic potential, HSE06's valence-band top lies 0.20 eV below r²SCAN+rVV10's, and its conduction-band bottom 0.22 eV above r²SCAN+rVV10's, whose gap is 1.10 eV with the supercell's settings. These values leave out spin–orbit coupling, which narrows the ground state's gap by 0.28 eV. The 4f electrons of Nd are held in the core, so any band edge, level or trapping that they would bring is left out. Unless it is said below, a deep level stays put while those edges move, so its depth changes by that edge's shift.", "The defect's levels aren't settled, since at a charge of +1 a run didn't finish or didn't settle.", "The study goes on without counting those runs of the defect, so none of the numbers below is settled. That leaves no calculated state at a charge of +1, though one there may be stable. It may lie far lower, so any formation energy below may be far too high, and any charge beyond those that were calculated is a guess. As the Fermi level rises through the gap, the defect's charge goes from 0 to −1, then −2. (0/−1) lies 0.38 eV above the valence-band top and 1.14 eV below the conduction-band bottom. (−1/−2) lies 1.19 eV above the valence-band top and 0.33 eV below the conduction-band bottom.", "At a charge of 0, it has 6 Te at 2.71 Å, where Sc had 6 Te at 2.96 Å. At a charge of −1, with three unpaired electrons and 89% of the atoms' spin on one Co, it has 6 Te at 2.89 to 2.91 Å, where Sc had 6 Te at 2.96 Å. At a charge of −2, with two unpaired electrons and 93% of the atoms' spin on one Co, it has 4 Te at 2.63 to 2.85 Å, where Sc had 6 Te at 2.96 Å (of which 2 Te are now 3.84 to 3.95 Å away), and lies 1.0 Å off the site.", "Formation energy, not settled: 1.00 eV with the Fermi level in mid-gap (1.38 eV at the valence-band top and −0.09 eV at the conduction-band bottom), under the conditions of growth that favour the defect most, with chemical potentials, counted from the elements at 0 K, of 0.00 eV for Co and −3.55 eV for Sc, in equilibrium with elemental Co, solid NaScTe₂ (structure by analogy), solid CoTe₂ from the Materials Project and solid Na₂Te from the Materials Project. Where the energy is below zero, the defect would form until it had moved the Fermi level. These energies put the crystal 12 meV per atom above its competing phases of other formulas, which is within the functional's error, so it is taken as level with them, which narrows the chemical potentials' range or fixes them.", "At a charge of −2 the defect can capture a hole from the valence-band top, which frees 1.19 eV. Its luminescence isn't settled, since its levels aren't, so these numbers are only for information. The atoms then move, by 10.3 amu^½ Å in mass-weighted distance, and give 0.65 eV to phonons, so the emission peaks at 0.54 eV. Of that relaxation, 0.10 eV is the correction for the cell's size, mostly for the ions' polarisation beyond it. The motion and its forces are only those within the cell. By the forces that set off that motion, the phonons' mean energy is 11 meV, and so the Huang–Rhys factor is 60. That makes the band 0.20 eV wide at half its height in the cold, and 0.43 eV at 300 K. The two states' parabolas cross 0.11 eV up, which is the classical barrier to capture without light. Any error in HSE06's gap passes into these energies.", "Where Co has a partly filled d or f shell, its levels are less sure, since r²SCAN misplaces such a shell. The spin isn't settled, since with two unpaired electrons the charge of 0 lies only about 0.09 eV higher than with none.", "The remaining notes are on the crystal's structure and ground state.", "The ground state's band edges weren't searched for again with spin–orbit coupling, so its gap with that may be too wide."]}, "run_times": {"this_property": ["Our DFT code, r²SCAN single point, 2 runs (12 atoms): 13 s (3×3×3 k-mesh) and 31 s (108 k-points) on 4 vCPUs (Intel Xeon).", "Our DFT code, r²SCAN single point with band energies (12 atoms, 3×3×3 k-mesh, bands at 69 k-points): 12 s on 16 vCPUs (Intel Xeon).", "Our DFT code, r²SCAN single point with band energies, 3 runs (12 atoms): from 18 s (3×3×3 k-mesh, bands at 15 k-points) to 25 s (3×3×3 k-mesh, bands at 32 k-points) on 4 vCPUs (Intel Xeon), summing to 62 s.", "Our DFT code, HSE06 single point with band energies (12 atoms, 45 k-points, bands at 4 k-points): 3.9 min on 16 vCPUs (Intel Xeon).", "Our DFT code, r²SCAN DFPT Γ-point phonons, permittivity and Born charges with their ground state (12 atoms, 45 k-points, 96-point k-mesh for the field's response in a reduced basis): 13 min on 16 vCPUs (AMD EPYC).", "Our DFT code, r²SCAN DFPT permittivity and Born charges with their ground state (12 atoms, 180 k-points, 640-point k-mesh for the field's response in a reduced basis): 23 min on 16 vCPUs (Intel Xeon).", "pydefect, finite-size charge corrections, 52 runs: 2 to 4 s each on 4 vCPUs, summing to 2.1 min.", "Its runs, timed or not, include those on the perfect crystal, and any on an element, but not those behind its hull of competing phases."]}}